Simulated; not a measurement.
{"formula": "YWN3", "space_group": "C2/c", "property": "self-trapping of a carrier as a small polaron", "of": {"carrier": "hole"}, "method": {"name": "r²SCAN supercell at one k-point, searched from several distortions in PBEsol, with the carrier's self-interaction avoided by taking its energy from an orbital of the distorted, neutral cell and its forces from a run with a twentieth of it, and corrected for the cell's size", "program": "VASP 6.6.1, with our DFT code for the permittivities, and pydefect 0.10.1 for the correction", "known_error": "In 34 cases in oxides and halides, of which only three were free holes, it agreed with measurement on whether a carrier traps itself."}, "notes": ["A starting distortion around a single atom was calculated for N, and for no other element.", "Only a few of the crystal's bonds and sites were distorted, so a trap elsewhere isn't ruled out.", "The values leave out spin–orbit coupling.", "The remaining notes are on the crystal's structure and ground state.", "The gap in r²SCAN is typically 20 to 30% too narrow, by our tests."], "caution": "Some of these results are doubtful; see the notes after them.", "structure": {"cell": {"a": 10.997, "b": 9.484, "c": 6.237, "beta": 111.24}, "sites": [["Y", "4e", 0, 0.0893, 0.25], ["Y", "4e", 0, 0.7059, 0.25], ["W", "8f", 0.2091, 0.4093, 0.2321], ["N", "8f", 0.1112, 0.1097, 0.6535], ["N", "8f", 0.133, 0.2417, 0.154], ["N", "8f", 0.143, 0.5011, 0.4436]], "relaxed_in": "r²SCAN", "starting_structure": "a calculated one from the Materials Project"}, "values": {"trapping_energy_eV": 0.0}, "ground_state": {"method": "r²SCAN", "program": "our DFT code", "energy_above_hull_meV_per_atom": 14, "magnetic_order": "none"}, "notes_on_the_results": {"notes": ["The supercell has 60 atoms, and its images lie 9.5 Å apart. In that cell, at one mean-value k-point, away from Γ, VASP relaxed three starting distortions with PBEsol, and then with r²SCAN the lowest that stayed localised and the likeliest that didn't. In r²SCAN, at that k-point, the undistorted cell's highest filled orbital is 80% on N, 11% on Y and 8% on W, counting only what lies within spheres about the atoms.", "No self-trapped hole was found. Held on and around one N (one with 1 W and 2 Y neighbours), it costs 0.02 eV more than a free hole at the valence-band top, and is on the verge of spreading out. So the trapping energy is given as 0, though that cost is within this method's error. A large polaron, wider than the cell, isn't ruled out.", "The remaining notes are on the crystal's structure and ground state.", "The crystal lies 14 meV per atom above another structure of this formula, one from our own calculations in space group Pnma."]}, "run_times": {"this_property": ["Our DFT code, r²SCAN single point (20 atoms, 36 k-points): 11 s on 4 vCPUs (Intel Xeon 6975P-C).", "Our DFT code, r²SCAN DFPT Γ-point phonons, permittivity and Born charges with their ground state (20 atoms, 48 k-points, further k-points of its own for the field's response): 5 s on one H100 GPU.", "pydefect, finite-size charge corrections, 5 runs: 2 to 3 s each on 4 vCPUs (AMD EPYC), summing to 14 s."]}}